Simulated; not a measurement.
{"step": "CH2CH* → CH2C* + H*", "face": "CoSi₂(110)", "about": "Part of a network of reactions for the thermal atomic layer deposition of CoSi2 on itself. The slab was cut from the crystal at rev-vdW-DF2's lattice (a = 5.349 Å), and is 7.6 Å thick, with its lowest 60% of atoms held and Co and Si outermost. In rev-vdW-DF2 its surface energy is 16% above that of the lowest face that was tried, (111), at chemical potentials midway between those of the film's equilibria with its two neighbouring solids. In rev-vdW-DF2's tests of this slab with Cl, CO and an adatom, a finer k-mesh than the energies' moved an energy of adsorption by up to 0.03 eV (1.8%), a wider cell (where the site was the same) by 0.02 eV (1.3%), and more held layers by 0.03 eV (1.8%), where the percentages are of those energies' mean size.", "method": "Plane-wave PAW DFT in our DFT code. rev-vdW-DF2 made the structures and vibrations, from starts that learned potentials proposed, and r²SCAN+rVV10, optB88-vdW and RPBE are single points on those structures. optB88-vdW is close kin to rev-vdW-DF2, so their agreement shows little, and RPBE has no dispersion, so it binds large fragments too weakly. A star marks what is adsorbed. Each fragment is alone in its cell on a clean face, where a film that grows is crowded and rough. Energies are electronic, with no zero-point energy unless they say so. The slab is Co30Si60, with its lowest 54 atoms held, in a cell of 1.21 nm² by 25 Å, with a dipole correction. Its k-mesh is 2×2 shifted for structures and 3×3 shifted for energies, which are extrapolated from a Gaussian smearing of 0.2 eV. Each energy had a search for lower electronic states. rev-vdW-DF2's also tested for a magnet, and the other methods have spin only where it found one. Wavenumbers are with the slab held still, so by the reduced mass the stretch of a bond to one of its atoms is too low, by up to about half where that atom is much the lighter. Reactants and products are each at their lowest found, and apart, from runs that aren't among those timed here. Atoms count as bonded within 1.22 times the sum of their covalent radii plus 0.1 Å, and hollows of different stacking aren't told apart.", "search": "The learned potential PET-MAD began 18 scans and 40 guesses with the bonds half made, and refined the lowest, which it also tried at 24 other places. Another learned potential climbed from 32 copies of the lowest tops. DFT tried 1 of the lowest paths, and a lower one may exist. Moves between sites and conformers are taken to be faster than the step. One calculator jumped between all these structures, which is the likely cause of any warning on its trajectory's energy.", "known_errors": ["Against 15 barriers of small molecules on Ru, Rh, Ir and NiAl, derived from measurements (three are those of functionals that match molecular beams, one of them RPBE), the mean absolute error was 0.41 eV (46% of the mean size) in rev-vdW-DF2, 0.50 (55%) in r²SCAN+rVV10, 0.35 (39%) in optB88-vdW and 0.16 (18%) in RPBE. On average rev-vdW-DF2 put the 7 from the gas 0.56 eV (77%) too low, the 5 splittings on the surface 0.29 eV (31%) too low and the 3 recombinations 0.28 eV (22%) too high. In rev-vdW-DF2, 29 differences between them of over 0.2 eV (0.87 on average) were 58% off, and 86% had the right sign. So rev-vdW-DF2 missed our pass mark (0.2 eV and 25%, with differences under 50% off and 85% right in sign). RPBE met it. Trends between faces are barely tested. No measured case had a halogen, a precursor or a large ligand, or was on Mo or a silicide.", "A random 162 steps were searched again on PET-MAD alone, about three times as hard and from another seed. In rev-vdW-DF2 its top was over 0.1 eV lower (about 14% of a typical barrier) in 24, and that much higher in 11. Only 10 of the lower ones were converged saddles that lead to the products, and those were at most 0.5 eV lower.", "As a test of the program alone, VASP made r²SCAN+rVV10 single points on the same structures for 1099 steps of smaller fragments without spin. Its barriers differed from our DFT code's by a mean 0.004 eV (0.6% of their mean size), and by at most 0.03."], "outcome": "The top is a saddle that was converged on DFT's forces, with a negative curvature along its mode. DFT relaxations from its two sides gave the structures before and after it. Those could stop at 0.05 eV/Å, so either may be a shelf and no true minimum.", "top_above_the_reactants_eV": {"rev-vdW-DF2": 1.28, "r²SCAN+rVV10": 1.31, "optB88-vdW": 1.31, "RPBE": 1.31, "range": "0.03 eV, 2% of their mean size (0.03 eV without RPBE)"}, "reaction_energy_eV": {"rev-vdW-DF2": 0.72, "r²SCAN+rVV10": 0.72, "optB88-vdW": 0.64, "RPBE": 0.76, "range": "0.12 eV, 17% of their mean size (0.08 eV without RPBE)", "signs": "agree"}, "rates": {"about": "By transition-state theory, at kT/h over the highest in free energy of the top and the two sides, with no tunnelling, diffusion or count of equivalent paths. Where two fragments meet, a constant is per site, and is to be multiplied by both coverages. The adsorbate's atoms vibrate harmonically on a rigid slab, with imaginary modes and those under 50 cm⁻¹ raised to that, which understates the entropy of what is loosely bound.", "°C": [200, 300, 400], "forward": {"rev-vdW-DF2_zero_point_change_to_the_top_eV": -0.18, "rev-vdW-DF2_prefactor_over_the_top_at_300_°C_per_s": "3.7e+13", "log10_rate_constant_per_s": {"rev-vdW-DF2": [1.6, 3.8, 5.4], "r²SCAN+rVV10": [1.3, 3.6, 5.2], "optB88-vdW": [1.4, 3.6, 5.2], "RPBE": [1.4, 3.6, 5.2], "range": [0.3, 0.2, 0.2], "range_without_RPBE": [0.3, 0.2, 0.2]}}, "backward": {"rev-vdW-DF2_zero_point_change_to_the_top_eV": -0.06, "rev-vdW-DF2_prefactor_over_the_top_at_300_°C_per_s": "4.8e+13", "log10_rate_constant_per_s": {"rev-vdW-DF2": [8.2, 9.2, 10.0], "r²SCAN+rVV10": [7.9, 9.0, 9.8], "optB88-vdW": [7.1, 8.3, 9.2], "RPBE": [8.4, 9.4, 10.1], "range": [1.3, 1.1, 0.9], "range_without_RPBE": [1.1, 0.9, 0.8]}}}, "in_rev-vdW-DF2": {"apart": {"CH2CH*": "C to 1 Co and 1 Si; C to 1 Co", "CH2C*": "C to 1 Co and 2 Si; C to 1 Co", "H*": "H to 1 Co and 1 Si"}, "along_the_path": {"before": {"eV_against_the_top_on_the_structures_mesh": -0.42, "parting_C1–H2_Å": 1.15, "bonded": "C to 1 Co and 1 Si; H to 1 Co"}, "top": {"eV_against_the_top_on_the_structures_mesh": 0.0, "parting_C1–H2_Å": 1.74, "bonded": "C to 1 Co and 1 Si; H to 1 Co"}, "after": {"eV_against_the_top_on_the_structures_mesh": -0.36, "parting_C1–H2_Å": 2.56, "bonded": "C to 1 Co and 1 Si; H to 1 Co and 1 Si"}}, "at_the_top": {"bonds_to_the_slab_Å": {"C1–Si(s)": [1.86], "C1–Co(s)": [1.95], "H2–Co(s)": [1.5]}, "own_bonds_Å": {"C1–C3": 1.34, "C3–H4": 1.09, "C3–H5": 1.09}, "bader_charge_e": -0.91, "bader_charges_e": {"C1": -0.9, "H2": -0.06, "C3": -0.03, "H4": 0.04, "H5": 0.04}, "work_function_eV": {"clean": 5.09, "with_it": 4.9}, "d_band_centre_of_the_bonded_atoms_when_clean_eV": -1.17, "largest_move_of_a_slab_atom_Å": 0.19, "wavenumbers_cm-1": "650i 81 187 298 367 384 483 583 868 1000 1374 1554 1913 3004 3081", "structure_Å": "C1 0.00 0.00 1.34; H2 1.45 0.93 1.57; C3 -0.74 0.10 2.45; H4 -0.81 1.04 3.02; H5 -1.31 -0.75 2.85; Co(s) 1.04 1.13 0.13; Si(s) 0.40 -1.29 0.06"}}, "run_times": ["a search for a fragment's poses with the learned potential PET-MAD (95 atoms): 226 s on 16 vCPUs (AMD EPYC).", "a search for a step's saddles with the learned potential PET-MAD (95 atoms): 1,932 s on 16 vCPUs (Intel Xeon).", "rev-vdW-DF2 search for a saddle and its ends in our DFT code, with the learned potential PET-MAD choosing the steps (95 atoms): 443 s on 16 vCPUs (Intel Xeon).", "rev-vdW-DF2 relaxation of a slab in our DFT code (90 atoms): 25 s on 16 vCPUs (AMD EPYC).", "rev-vdW-DF2 single point on a slab in our DFT code, with a search for lower electronic states, 3 runs (90 to 95 atoms): 59 to 470 s each on 16 vCPUs (AMD EPYC, Intel Xeon).", "r²SCAN+rVV10 single point on a slab in our DFT code, with a search for lower electronic states, 2 runs (90 to 95 atoms): 132 to 214 s each on 16 vCPUs (AMD EPYC, Intel Xeon).", "optB88-vdW single point on a slab in our DFT code, with a search for lower electronic states, 2 runs (90 to 95 atoms): 77 to 154 s each on 16 vCPUs (AMD EPYC, Intel Xeon).", "RPBE single point on a slab in our DFT code, with a search for lower electronic states, 2 runs (90 to 95 atoms): 38 to 67 s each on 16 vCPUs (AMD EPYC, Intel Xeon).", "searches for saddles and their ends with a learned potential, and not DFT (95 atoms): 20 s on one shared H100.", "rev-vdW-DF2 force constants of an adsorbate by finite differences in our DFT code (95 atoms): 774 s on 16 vCPUs (Intel Xeon)."]}